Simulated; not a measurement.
{"series": "Ru through monolayer 1H-MoS₂ with one S vacancy in the upper face, under biaxial tension", "what_changes": "the strain", "about": "These values are gathered from the members' own records, and the series may have further members that aren't given here. A pair of members is compared in the methods that have both. The methods disagree on it if two put it in opposite orders, each by more than any stated margin, and it's otherwise too close to tell if one is within that margin. Signs are counted likewise. A percentage is null where the mean size is within the margin. Agreement between methods doesn't show that they're right.", "quantities": [{"quantity": "the barrier for one neutral atom to pass through, from where it lands on the upper face (0 where it falls into the opening; a low one can hide a deep trap, as it leaves out the energy to get away), in eV", "methods_and_checks": ["Plane-wave PAW DFT in our DFT code, on a neutral, free-standing sheet. r²SCAN+rVV10 (in TaS₂ and NbS₂, rev-vdW-DF2) relaxed the minima and paths, which the learned potential PET-MAD-S 1.6 proposed, and the other functionals are single points at its structures. The barriers are unchecked, as we found no measured one for a metal's passage through a known opening. Against related measurements, mostly on supported sheets or bulk crystals, r²SCAN+rVV10 missed two of our marks. Taking a top under the free atom's energy plus 0.3 eV as passable, it gave 4 of 5 reported outcomes (3 of them inferred with DFT's help), but not the only one that was blocked, Au at bilayer silica. For K on graphene it gave a binding 46% (0.46 eV) stronger, and a height just over 7% lower, than those on graphite, against marks of 25% and 7%. It met our marks on 6 bond lengths in graphene's holes (1.2% off on average; 4 are EXAFS fits of N-doped carbon powders) and on adatoms' sites and magnetism (5 of 6 right, but not Co's site). The search can miss a lower path or minimum. A second one, with other random starts and twice the effort, moved 5 of 58 random cases' barriers by over 0.1 eV: one down by 0.4 eV (53%), and four up by 8 to 14%. Another learned potential led DFT to a barrier over 0.1 eV lower in 2 of 27 (by 4 to 5%), and to such a deeper minimum in 1 of 28 (by 7% of its binding). Cells about twice as large moved 10 barriers by 0.05 eV on average (1.5% of their mean, but 45% of the smallest), and their binding energies by up to 7%, though the cases that depend most on the k-mesh weren't among them. In 4 cases VASP, on the same structures, differed by up to 0.02 eV in the barrier (at most 8%) and up to 0.13 eV in the binding energy (29% of that one)."], "members": [{"member": "0%", "note": "In r²SCAN+rVV10 the cell's moment is 2 μB at the upper landing and 0 at the top, so the barrier assumes that the spin changes freely on the way.", "r²SCAN+rVV10": 4.2, "HSE06+rVV10": 4.29, "rev-vdW-DF2": 3.8, "RPBE": 4.04}, {"member": "2%", "note": "On the way from below the atom meets a trap, out of which it has to climb about 1.6 eV in r²SCAN+rVV10, more than the barrier from that side. In r²SCAN+rVV10 the cell's moment is 2 μB at the upper landing and 0 at the top, so the barrier assumes that the spin changes freely on the way.", "r²SCAN+rVV10": 3.23, "HSE06+rVV10": 3.2, "rev-vdW-DF2": 2.91, "RPBE": 3.15}, {"member": "4%", "note": "On the way from below the atom meets a trap, out of which it has to climb about 2.3 eV in r²SCAN+rVV10, more than the barrier from that side.", "r²SCAN+rVV10": 2.41, "HSE06+rVV10": 2.24, "rev-vdW-DF2": 2.26, "RPBE": 2.45}, {"member": "6%", "note": "In r²SCAN+rVV10 the cell's moment is 0 μB at the upper landing and 2 at the top, so the barrier assumes that the spin changes freely on the way. In r²SCAN+rVV10 the opening holds the atom 2.0 eV more tightly than the perfect sheet does, so getting away costs more than passing.", "r²SCAN+rVV10": 1.08, "HSE06+rVV10": 0.33, "rev-vdW-DF2": 1.33, "RPBE": 1.5}], "agreement": {"margin": 0.1, "all methods": {"on_each_member's_sign": {"agree": 4, "disagree": 0}, "on_each_pair's_order": {"agree": 6, "disagree": 0}}, "HSE06+rVV10 against r²SCAN+rVV10": {"on_each_member's_sign": {"agree": 4, "disagree": 0}, "on_each_pair's_order": {"agree": 6, "disagree": 0}, "mean_difference": -0.215, "mean_absolute_difference_as_percent_of_the_mean_size": 9.5, "mean_absolute_difference_in_changes_between_members_as_percent_of_their_mean_size": 26.1}, "rev-vdW-DF2 against r²SCAN+rVV10": {"on_each_member's_sign": {"agree": 4, "disagree": 0}, "on_each_pair's_order": {"agree": 6, "disagree": 0}, "mean_difference": -0.155, "mean_absolute_difference_as_percent_of_the_mean_size": 10.3, "mean_absolute_difference_in_changes_between_members_as_percent_of_their_mean_size": 20.8}, "RPBE against r²SCAN+rVV10": {"on_each_member's_sign": {"agree": 4, "disagree": 0}, "on_each_pair's_order": {"agree": 6, "disagree": 0}, "mean_difference": 0.055, "mean_absolute_difference_as_percent_of_the_mean_size": 6.4, "mean_absolute_difference_in_changes_between_members_as_percent_of_their_mean_size": 18.3}}}, {"quantity": "the atom's binding energy in the deepest minimum that was found at the opening with the sheet's atoms in their places, from the free atom (positive where it binds), in eV", "methods_and_checks": ["Plane-wave PAW DFT in our DFT code, on a neutral, free-standing sheet. r²SCAN+rVV10 (in TaS₂ and NbS₂, rev-vdW-DF2) relaxed the minima and paths, which the learned potential PET-MAD-S 1.6 proposed, and the other functionals are single points at its structures. The barriers are unchecked, as we found no measured one for a metal's passage through a known opening. Against related measurements, mostly on supported sheets or bulk crystals, r²SCAN+rVV10 missed two of our marks. Taking a top under the free atom's energy plus 0.3 eV as passable, it gave 4 of 5 reported outcomes (3 of them inferred with DFT's help), but not the only one that was blocked, Au at bilayer silica. For K on graphene it gave a binding 46% (0.46 eV) stronger, and a height just over 7% lower, than those on graphite, against marks of 25% and 7%. It met our marks on 6 bond lengths in graphene's holes (1.2% off on average; 4 are EXAFS fits of N-doped carbon powders) and on adatoms' sites and magnetism (5 of 6 right, but not Co's site). The search can miss a lower path or minimum. A second one, with other random starts and twice the effort, moved 5 of 58 random cases' barriers by over 0.1 eV: one down by 0.4 eV (53%), and four up by 8 to 14%. Another learned potential led DFT to a barrier over 0.1 eV lower in 2 of 27 (by 4 to 5%), and to such a deeper minimum in 1 of 28 (by 7% of its binding). Cells about twice as large moved 10 barriers by 0.05 eV on average (1.5% of their mean, but 45% of the smallest), and their binding energies by up to 7%, though the cases that depend most on the k-mesh weren't among them. In 4 cases VASP, on the same structures, differed by up to 0.02 eV in the barrier (at most 8%) and up to 0.13 eV in the binding energy (29% of that one)."], "members": [{"member": "0%", "r²SCAN+rVV10": 4.86, "HSE06+rVV10": 4.69, "rev-vdW-DF2": 4.99, "RPBE": 3.94}, {"member": "2%", "r²SCAN+rVV10": 5.01, "HSE06+rVV10": 4.83, "rev-vdW-DF2": 5.14, "RPBE": 4.1}, {"member": "4%", "r²SCAN+rVV10": 5.14, "HSE06+rVV10": 4.96, "rev-vdW-DF2": 5.29, "RPBE": 4.25}, {"member": "6%", "r²SCAN+rVV10": 5.28, "HSE06+rVV10": 4.82, "rev-vdW-DF2": 6.09, "RPBE": 4.78}], "agreement": {"margin": 0.1, "all methods": {"on_each_member's_sign": {"agree": 4, "disagree": 0}, "on_each_pair's_order": {"agree": 4, "disagree": 1, "too_close_to_tell": 1}}, "HSE06+rVV10 against r²SCAN+rVV10": {"on_each_member's_sign": {"agree": 4, "disagree": 0}, "on_each_pair's_order": {"agree": 4, "disagree": 1, "too_close_to_tell": 1}, "mean_difference": -0.247, "mean_absolute_difference_as_percent_of_the_mean_size": 4.9, "mean_absolute_difference_in_changes_between_members_as_percent_of_their_mean_size": 62.6}, "rev-vdW-DF2 against r²SCAN+rVV10": {"on_each_member's_sign": {"agree": 4, "disagree": 0}, "on_each_pair's_order": {"agree": 6, "disagree": 0}, "mean_difference": 0.305, "mean_absolute_difference_as_percent_of_the_mean_size": 6.0, "mean_absolute_difference_in_changes_between_members_as_percent_of_their_mean_size": 148.2}, "RPBE against r²SCAN+rVV10": {"on_each_member's_sign": {"agree": 4, "disagree": 0}, "on_each_pair's_order": {"agree": 6, "disagree": 0}, "mean_difference": -0.805, "mean_absolute_difference_as_percent_of_the_mean_size": 15.9, "mean_absolute_difference_in_changes_between_members_as_percent_of_their_mean_size": 92.1}}}]}